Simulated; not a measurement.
{"formula": "BaAg2O2", "space_group": "I4_1/amd", "property": "point defect", "of": {"defect": "F on O's site"}, "method": {"name": "r²SCAN supercell at one k-point, searched from several starting structures in PBEsol, relaxed in VASP, given its energies by single points in our DFT code, corrected for its size, and set against HSE06's band edges", "program": "VASP 6.6.1 for the supercells' structures, with our DFT code for their energies, our DFT code for the band edges and the permittivity, and pydefect 0.10.1 for the correction", "known_error": "Twenty donors' levels were 0.15 eV from measured ones on average, but the seven deeper than 0.1 eV were 0.4 off and the worst 1.4; formation energies were 0.5 eV off for Schottky and Frenkel pairs, nearly all in halides, and a like calculation of neutral oxygen vacancies was 0.8 eV off. All those tests but the oxygen vacancies' had VASP's energies for the supercells, and not our DFT code's. The cells weren't relaxed again in our DFT code, which would usually change the energies only slightly. A capture's relaxation and emission peak are more sensitive to that."}, "notes": ["Charges from +1 to −1 were calculated, in a supercell of 50 atoms whose images lie 10.7 Å apart. There, at one mean-value k-point, away from Γ, VASP relaxed ten defect structures with PBEsol, and then, with r²SCAN, the best at each charge that the defect held. A relaxation stops, often at its first step in the second functional, once it is predicted to gain under 4 meV more in the first or 8 meV in the second, and that gain is counted. One that runs out of steps may have up to 50 meV left. The size correction (after Kumagai and Oba) uses a static permittivity of 10.4 to 19.9 by axis.", "The remaining notes are on the crystal's structure and ground state.", "r²SCAN puts Cu's and Ag's filled d levels too high, so such a compound's gap is typically 0.8 to 1.5 eV too narrow, and can close."], "caution": "Some of these results are doubtful; see the notes after them.", "structure": {"origin_choice": 2, "cell": {"a": 5.856, "c": 10.813}, "sites": [["Ag", "8c", 0, 0, 0], ["Ba", "4b", 0, 0.25, 0.375], ["O", "8e", 0, 0.25, 0.1363]], "relaxed_in": "r²SCAN", "starting_structure": "a calculated one from the Materials Project"}, "values": {"host_band_gap_eV": 3.06, "stable_charges": [1, 0, -1], "transition_levels": [{"charges": "+1/0", "above_valence_band_eV": 2.09, "below_conduction_band_eV": 0.97}, {"charges": "0/-1", "above_valence_band_eV": 2.12, "below_conduction_band_eV": 0.94}], "formation_energy_with_fermi_level_at_valence_band_top_eV": {"+1": 0.56, "0": 2.65, "-1": 4.76}, "formation_energy_with_fermi_level_in_mid_gap_eV": 2.09, "growth_for_these_energies": {"chemical_potentials_from_elements_at_0_K_eV": {"F": -3.73, "O": -0.7}, "in_equilibrium_with": ["the phases into which the crystal would decompose, in its place", "elemental Ag", "solid BaAgO₂ from the Materials Project", "solid BaF₂ from the Materials Project", "solid Ba₂AgO₃ (structure by analogy)"]}, "unpaired_electrons": {"+1": 0, "0": 1, "-1": 0}, "capture_of_a_carrier": {"charge_before": 0, "captures": "hole", "zero_phonon_line_eV": 2.09, "relaxation_energy_eV": 0.75, "mean_phonon_energy_meV": 24, "huang_rhys_factor": null, "classical_barrier_to_nonradiative_capture_eV": 0.6, "emission_peak_if_radiative_eV": 1.34, "emission_width_at_300_K_eV": 0.48}}, "ground_state": {"method": "r²SCAN", "program": "our DFT code", "energy_above_hull_meV_per_atom": 17, "magnetic_order": "none"}, "notes_on_the_results": {"notes": ["Aligned by the mean electrostatic potential, HSE06's valence-band top lies 0.65 eV below r²SCAN's, and its conduction-band bottom 0.27 eV above r²SCAN's, whose gap is 2.13 eV with the supercell's settings. Unless it is said below, a deep level stays put while those edges move, so its depth changes by that edge's shift.", "The formation energies and levels are from single points in our DFT code with r²SCAN, at the same k-point, on the structures that VASP relaxed: the perfect cell's and the defect's at charges of +1, 0 and −1. The elements' energies are our DFT code's too, as the chemical potentials are. The structures, the spins, the orbitals that decide which states count and the relaxation that follows a capture are VASP's. So are r²SCAN's own gap and band edges above.", "At a charge of +1, it has 2 Ag at 2.18 Å and 3 Ba at 2.67 to 3.10 Å, where O had 2 Ag at 2.08 Å and 3 Ba at 2.58 to 2.93 Å. At a charge of 0, with one unpaired electron and 71% of the atoms' spin on four Ag, two O and one F, it has 3 Ba at 2.53 to 2.87 Å and 2 Ag at 2.64 Å, where O had 2 Ag at 2.08 Å and 3 Ba at 2.58 to 2.93 Å. At a charge of −1, it has 3 Ba at 2.46 to 2.81 Å and 2 Ag at 2.89 Å, where O had 2 Ag at 2.08 Å and 3 Ba at 2.58 to 2.93 Å, and lies 0.3 Å off the site, and 2 Ag atoms have moved 0.8 Å away from the defect's site.", "By these energies the crystal can't form from O₂ at 1000 K and 1 bar (−1.10 eV for O), so, of the growths that its competing phases allow, the one that needs the least of that gas is taken, whether or not it is the best. These energies put the crystal 17 meV per atom above its competing phases of other formulas, which is within the functional's error, so it is taken as level with them, which narrows the chemical potentials' range or fixes them.", "At a charge of 0 the defect can capture a hole from the valence-band top, which frees 2.09 eV. The atoms then move, by 11.0 amu^½ Å in mass-weighted distance, and give 0.75 eV to phonons, so the emission peaks at 1.34 eV. Of that relaxation, 0.21 eV is the correction for the cell's size, mostly for the ions' polarisation beyond it. The motion and its forces are only those within the cell. By the forces that set off that motion, the phonons' mean energy is 24 meV, and so the Huang–Rhys factor is 31. That makes the band 0.32 eV wide at half its height in the cold, and 0.48 eV at 300 K. The two states' parabolas cross 0.60 eV up, which is the classical barrier to capture without light. Any error in HSE06's gap passes into these energies. Stiff modes rule the phonons' mean energy, and far softer ones the atoms' motion, so that Huang–Rhys factor can't be trusted. In our tests in GaN, this method's emission peaks were 0.15 to 0.9 eV too low.", "The charge 0 is stable by only 0.01 eV, which is within this method's error, so it may not be stable at all. Only the nearest neighbours are listed, so longer bonds may be left out. HSE06 often makes so wide a gap too narrow, by a few tenths of an eV or, in the widest, by over 2 eV, so levels may lie further from one edge or both than is given, and one just inside the true gap may be missed. The edges' error also passes into the formation energies of charged states, and of those with a shallow or localised carrier."]}, "run_times": {"this_property": ["Our DFT code, r²SCAN single point, 5 runs: from 5 s (10 atoms, 75 k-points) to 53 s (50 atoms, 1 k-point, spin-polarised) on 4 vCPUs (Intel Xeon), summing to 2.1 min.", "Our DFT code, HSE06 single point (10 atoms, 75 k-points): 20 s on 16 vCPUs (AMD EPYC).", "Our DFT code, r²SCAN single point with band energies (10 atoms, 5×5×5 k-mesh, bands at 4 k-points): 8 s on 4 vCPUs (AMD EPYC).", "Our DFT code, r²SCAN DFPT Γ-point phonons, permittivity and Born charges with their ground state (10 atoms, 75 k-points, further k-points of its own for the field's response): 18 s on 16 vCPUs (AMD EPYC).", "pydefect, finite-size charge corrections, 11 runs: 2 to 3 s each on 4 vCPUs (AMD EPYC), summing to 29 s.", "Its runs, timed or not, include those on the perfect crystal, and any on an element, but not those behind its hull of competing phases."]}}